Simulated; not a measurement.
{"formula": "YTiFe11C", "space_group": "Imm2", "property": "magnetocrystalline anisotropy and orbital moments", "method": {"name": "r²SCAN with spin–orbit coupling, in the projected form, by second variation, summed by tetrahedra, without the spins' canting", "program": "dft", "known_error": "On 20 ferromagnetic metals in our tests, given their measured structures and orders, it had the measured easy direction for 16 and the anisotropy constant within a factor of two for 10, but another order can reverse its sign. r²SCAN has no unique form for spins that can tilt. On 60 random magnets with small cells, in the DFT code but with smearing, older PAW data and coarser k-meshes, the spin–orbit part in its multicollinear form, which we trust less, differed from the projected form's by a median of 21%, and had the other sign for 6."}, "notes": ["The anisotropy field is 2K/M, the magnetic hardness is √(K/μ₀M²), and the bound on the energy product is for a coercivity as large as that field.", "The anisotropy is for 0 K, and includes the dipolar energy. We haven't tested the orbital moments against measurements.", "An element's sites are numbered as they come in the structure.", "The remaining notes are on the crystal's structure and ground state.", "r²SCAN puts the magnetic metals Cr, Fe and Co too low in energy beside many of their compounds, so one that has been made can seem unstable, most of all where that element is among its competing phases.", "r²SCAN can give a metal moments that are too large, or that the real one lacks, and can choose the wrong order."], "structure": {"cell": {"a": 4.882, "b": 8.595, "c": 8.528}, "sites": [["Y", "2a", 0, 0, 0], ["Ti", "2a", 0, 0, 0.3708], ["Fe", "2a", 0, 0, 0.6507], ["Fe", "2b", 0, 0.5, 0.2814], ["Fe", "2b", 0, 0.5, 0.7302], ["Fe", "4d", 0, 0.2789, 0.5101], ["Fe", "4d", 0, 0.3588, 0.0081], ["Fe", "8e", 0.2485, 0.2474, 0.7569], ["C", "2b", 0, 0.5, 0.5059]], "relaxed_in": "r²SCAN", "starting_structure": "a calculated one from the Materials Project"}, "values": {"anisotropy_constant_MJ_per_m3": 0.48, "anisotropy_energy_meV_per_magnetic_atom": 0.049, "easy_axis": "a", "hard_axis": "c", "direction_is_clear_of_the_k_point_error": true, "anisotropy_field_T": 0.74, "magnetic_hardness_parameter": 0.47, "bound_on_the_energy_product_kJ_per_m3": 530, "spin_magnetisation_T": 1.64, "orbital_moments_μB": {"spins along a": {"Y": -0.007, "Ti": -0.018, "Fe1": 0.046, "Fe2": 0.034, "Fe3": 0.036, "Fe4": 0.034, "Fe5": 0.05, "Fe6": 0.041, "C": -0.003}, "spins along b": {"Y": -0.006, "Ti": -0.02, "Fe1": 0.046, "Fe2": 0.035, "Fe3": 0.033, "Fe4": 0.047, "Fe5": 0.043, "Fe6": 0.042, "C": -0.004}}}, "ground_state": {"method": "r²SCAN", "program": "dft", "energy_above_hull_meV_per_atom": 85, "magnetic_order": "ferrimagnetic"}, "notes_on_the_results": {"notes": ["Spin–orbit coupling is added to the collinear state by second variation. In r²SCAN the spin moments within atomic spheres are Y −0.17, Ti −1.04, Fe1 2.77, Fe2 2.32, Fe3 2.25, Fe4 2.30, Fe5 2.96, Fe6 2.69, C −0.14 μB. The magnetic atoms are taken to be those of Fe1, Fe2, Fe3, Fe4, Fe5 and Fe6.", "The easiest direction is a. Spins along b cost 0.049 meV per magnetic atom more, and along c, the hardest, 0.052. The barrier between the first two is K = 0.48 MJ/m³, to within about 0.03 from the k-points and how they are summed.", "In meV per magnetic atom, the energy along b less that along a is made of +0.040 from spin–orbit coupling in second variation with smearing, −0.001 from removing the smearing and +0.010 from the dipolar fields between the atoms (without a sample's shape). Half the change in each element's spin–orbit energy is Y −0.007, Ti +0.000, Fe +0.048, C +0.000. That splits what two elements cause together equally between them, and would add up to the first part if second order were exact.", "Orbital moments are means over a site's atoms, projected on orthogonalised (Löwdin) atomic orbitals, in second variation, and positive where parallel to the atom's spin.", "The dipolar part is summed over the spin density of the run without spin–orbit coupling. It leaves out each atom's field on itself, taking an atom to be all the points that lie nearest to it. With touching spheres as the atoms, it would be +0.0112 meV per magnetic atom, in place of +0.0099.", "In its projected form, r²SCAN sees the spin density only along the direction that is being tested, so a tilt of the spins away from that direction has no exchange field. Symmetry lets the spins cant when they lie along some of these directions. The projected form leaves out the energy of that canting, which can exceed the whole anisotropy, and reverse its sign.", "The finest k-mesh has 2,592 points. The directions' energies are summed on it by tetrahedra, which have no smearing but converge more slowly with the k-mesh. The density, the spin and orbital moments and the elements' shares have a Gaussian smearing of 0.1 eV. The PAW data and the cutoff, of 561 eV, are the defaults of the DFT code."]}, "run_times": {"this_property": ["r²SCAN single point (14 atoms, 324 k-points, spin-polarised): 39 s on 8 vCPUs (Intel Xeon).", "NumPy and SciPy, dipolar sum over the spin density: 4 s on 8 vCPUs (Intel Xeon).", "r²SCAN single point with force-theorem magnetic anisotropy, continued from the converged state (14 atoms, 324 k-points, 2,592-point k-mesh for the non-self-consistent bands, spin-polarised): 8.4 min on 8 vCPUs (Intel Xeon).", "Together these used 73 vCPU-minutes."]}}